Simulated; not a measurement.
{"formula": "SmRh2Ge2", "space_group": "I4/mmm", "property": "electric field gradients and quadrupole couplings", "method": {"name": "r²SCAN", "program": "our DFT code", "known_error": "In our tests on 74 crystals, 83 quadrupole couplings of various elements lay typically 10% from the measured ones, and within 25% four times in five, though small ones can be far off."}, "notes": ["The gradients are for atoms at rest. Vzz is the tensor's principal value of largest size. A coupling is the size of eQVzz/h, for the isotope's tabulated quadrupole moment Q (Stone, IAEA, INDC(NDS)-0833, 2021).", "In our tests on five metals of lanthanides with 4f in the core, each relaxed in both codes, our DFT code's and VASP's gradients at atoms other than the lanthanide and Pt differed by up to a quarter, and small ones and their asymmetries by more.", "Any hyperfine field from the 4f moments of Sm is left out.", "The remaining notes are on the crystal's structure and ground state.", "Sm is calculated as trivalent, with its 4f electrons held in the core, so their moment and levels are left out. Its PAW file is pslibrary's, regenerated with an added f projector that was set by agreement with VASP."], "caution": "Some of these results are doubtful; see the notes after them.", "structure": {"cell": {"a": 4.133, "c": 10.391}, "sites": [["Sm", "2a", 0, 0, 0], ["Rh", "4d", 0, 0.5, 0.25], ["Ge", "4e", 0, 0, 0.3764]], "relaxed_in": "r²SCAN", "starting_structure": "a calculated one from the Materials Project"}, "values": {"sites": {"Sm": {"Vzz_1e21_V_per_m2": null}, "Rh": {"Vzz_1e21_V_per_m2": -2.24, "asymmetry": 0.0}, "Ge": {"Vzz_1e21_V_per_m2": 4.73, "asymmetry": 0.0, "Vzz_axis": "along c (towards a neighbouring Ge)", "isotope": "73Ge", "quadrupole_coupling_size_MHz": 22.4, "highest_NQR_line_MHz": 3.74}}}, "ground_state": {"method": "r²SCAN", "program": "our DFT code", "energy_above_hull_meV_per_atom": 0, "magnetic_order_without_4f_moments": "none"}, "notes_on_the_results": {"notes": ["In 10²¹ V/m², Vzz comes out as −6.51 (asymmetry 0.00) at Sm. That isn't given as a value, since the 4f electrons are frozen as a round shell, which leaves out their own gradient.", "By Löwdin's projections, Ge's p orbital along the axis of Vzz holds 0.90 electrons, and the two across it 1.02 each on average. These counts move charge from anions to cations, so they compare only between sites with like neighbours, and to about 0.03 electron. In our tests an imbalance of under 0.2 electron followed the gradient poorly.", "At Rh, a coarser mesh of k-points may change the gradient by up to a quarter, or by 0.04 × 10²¹ V/m² where it is small.", "The remaining notes are on the crystal's structure and ground state.", "Learned potentials relaxed some other structures of this formula and put them higher, and DFT didn't calculate them, so one may still be lower."]}, "run_times": {"this_property": ["Our DFT code, r²SCAN single point with electric field gradients, 2 runs (5 atoms): 18 s (2,048 k-points) and 30 s (4,608 k-points) on 4 vCPUs (AMD EPYC).", "Our DFT code, r²SCAN single point (5 atoms, 972 k-points): 29 s on 4 vCPUs (Intel Xeon).", "Together these used 5.1 vCPU-minutes."]}}